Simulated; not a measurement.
{"formula": "Ba5Nb2O9(O2)", "space_group": "C2/c", "property": "Seebeck coefficient against doping and temperature", "of": {"carriers": "holes"}, "method": {"name": "Boltzmann equation at a constant relaxation time, on r²SCAN's bands with spin–orbit coupling", "program": "The DFT code and BoltzTraP2 26.3.1", "known_error": "In our only tests with gaps over 1 eV in r²SCAN, on three oxides and TiCoSb, whose gaps reach 2.2 eV, it fell short of all 14 measured coefficients, typically by a third. Our checks add no k-points between the lines that a note describes, so a value can occasionally be off by several times what they show, above all where many bands cross near an edge, as in a supercell."}, "notes": ["Each mass is that of one parabolic band with as many holes and the same conductivity or Seebeck coefficient.", "While one sign of carrier conducts, the coefficient depends on how the relaxation time changes with energy, and not on its length. The second set of values has scattering in proportion to the density of states, which in doped crystals missed measurements by more, nearly always falling short, and sometimes had the wrong sign.", "The highest power factor is sought among the dopings of 10¹⁷ to 10²¹ per cm³ that give the coefficient the carriers' own sign, and leave the Fermi level within 0.5 eV of the gap.", "Doping only moves the Fermi level in the static crystal's bands, which is crude at 10²¹ per cm³. Phonon drag and polarons are left out, and whether the crystal can be so doped or so heated isn't calculated.", "The remaining notes are on the crystal's structure and ground state.", "In a wide-gap oxide of Ti, V, Nb, Ta, Mo or W, the gap in r²SCAN is typically 0 to 15% below the measured edge of absorption, by our tests."], "caution": "Some of these results are doubtful; see the notes after them.", "values": {"net_doping_per_cm3": [1e+18, 1e+19, 1e+20, 1e+21], "seebeck_coefficient_microvolt_per_K": {"300 K": [657, 459, 261, 71], "600 K": [706, 507, 308, 105], "900 K": [726, 528, 329, 123]}, "seebeck_coefficient_with_scattering_by_density_of_states_microvolt_per_K": {"300 K": [644, 446, 247, 50], "600 K": [686, 488, 288, 81], "900 K": [708, 509, 310, 101]}, "seebeck_coefficient_by_axis_microvolt_per_K": {"best conducting": {"300 K": [659, 461, 262, 74], "600 K": [709, 510, 311, 109], "900 K": [729, 531, 332, 126]}, "second": {"300 K": [655, 457, 259, 68], "600 K": [702, 503, 304, 100], "900 K": [722, 524, 324, 118]}, "third": {"300 K": [581, 382, 186, null], "600 K": [null, null, null, null], "900 K": [null, null, null, null]}}, "conductivity_over_relaxation_time_1e18_per_ohm_m_s": {"300 K": [0.0067, 0.067, 0.66, 5.5], "600 K": [0.0052, 0.051, 0.51, 4.1], "900 K": [0.0038, 0.038, 0.37, 3.0]}, "conductivity_over_relaxation_time_by_axis_1e18_per_ohm_m_s": {"best conducting": {"300 K": [0.011, 0.11, 1.1, 9.0], "600 K": [0.0085, 0.084, 0.83, 6.9], "900 K": [0.0063, 0.063, 0.62, 5.1]}, "second": {"300 K": [0.0093, 0.093, 0.91, 7.5], "600 K": [0.007, 0.07, 0.68, 5.5], "900 K": [0.005, 0.05, 0.49, 3.9]}, "third": {"300 K": [1.3e-05, 0.00013, 0.0011, null], "600 K": [null, null, null, null], "900 K": [null, null, null, null]}}, "fermi_level_below_the_valence_band_top_eV": {"300 K": [-0.15, -0.09, -0.02, 0.08], "600 K": [-0.34, -0.22, -0.1, 0.05], "900 K": [-0.55, -0.37, -0.19, 0.02]}, "conductivity_mass_in_electron_masses": {"300 K": [4.2, 4.2, 4.3, 5.1], "600 K": [5.5, 5.5, 5.6, 6.8], "900 K": [7.5, 7.5, 7.6, 9.4]}, "seebeck_mass_in_electron_masses": {"300 K": [3.6, 3.5, 3.4, 2.5], "600 K": [2.6, 2.6, 2.5, 1.9], "900 K": [2.0, 2.0, 2.0, 1.5]}, "highest_power_factor_over_relaxation_time_1e10_W_per_m_K2_s": {"300 K": 5.3, "600 K": 6.7, "900 K": 5.9}, "doping_at_that_power_factor_per_cm3": {"300 K": 3e+20, "600 K": 4e+20, "900 K": 4e+20}, "seebeck_coefficient_at_that_power_factor_microvolt_per_K": {"300 K": 175, "600 K": 191, "900 K": 197}, "gap_of_these_bands_eV": 3.15}, "structure": {"cell": {"a": 6.077, "b": 10.46, "c": 18.371, "beta": 91.43}, "sites": [["Ba", "4e", 0, 0.163, 0.25], ["Ba", "8f", 0.0027, 0.4992, 0.3608], ["Ba", "8f", 0.0112, 0.1641, 0.4774], ["Nb", "8f", 0.0063, 0.1672, 0.6699], ["O", "4e", 0, 0.6853, 0.25], ["O", "8f", 0.027, 0.0064, 0.6235], ["O", "8f", 0.1056, 0.4635, 0.5009], ["O", "8f", 0.208, 0.2436, 0.8928], ["O", "8f", 0.2201, 0.0964, 0.7572], ["O", "8f", 0.2413, 0.2563, 0.3722]], "relaxed_in": "r²SCAN", "starting_structure": "a calculated one from the Alexandria database"}, "ground_state": {"method": "r²SCAN", "program": "dft", "energy_above_hull_meV_per_atom": 0, "magnetic_order": "none"}, "notes_on_the_results": {"notes": ["The bands have a gap of 3.15 eV, against a gap of 3.16 eV without spin–orbit coupling.", "The sums count the calculated bands' states within 1.2 eV of the band edges, with BoltzTraP2's limit on the Fermi function's argument (fd._FD_XMAX) set to 60. For the second set, our script finds the mean squared velocity at each energy in bins of 0.005 meV, on up to eight randomly shifted k-meshes.", "BoltzTraP2 interpolated the bands from 931 k-points that symmetry leaves distinct, and misses further points near the edges by about 1 meV. The crystal's lattice planes lie up to 18.4 Å apart, so each k-point near a band edge was put on a line of 16 across the zone, at right angles to those planes. As a check, the sums were repeated with lines of half as many, and with a Fourier series that is smoother from one line to the next, each time with other random shifts. That changes the given tables of Seebeck coefficients and conductivities by 5% or less, with a coefficient's size taken as at least 86 μV/K and at most 500. Any that it changes by over 5%, or doesn't give, is null, as is an axis's coefficient wherever its conductivity is. So is any mass or power factor that rests on one, or itself changes by over 10%, or whose best doping isn't settled.", "The values without an axis are for grains of all orientations side by side. In so low a symmetry the axes are the conductivity's principal ones, which are found anew at each doping and temperature. It can conduct under 5% as well along the third as it does at best, so the coefficient there is of little use."]}, "run_times": {"this_property": ["r²SCAN+SOC single point with band energies, 3 runs (36 atoms, 24 k-points): from 56 s (bands at 32 k-points) to 1.9 min (bands at 23 k-points) on 16 vCPUs, summing to 4.5 min.", "r²SCAN+SOC single point with band energies, 7 runs (36 atoms, 24 k-points): from 2.0 min (bands at 120 k-points) to 14 min (bands at 119 k-points) on 16 vCPUs (Intel Xeon), summing to 44 min.", "BoltzTraP2, band interpolation and Boltzmann transport, 3 runs (36 atoms, 25 bands): from 28 s (471 irreducible k-points) to 95 s (931 irreducible k-points) on 4 vCPUs (AMD EPYC), summing to 3.5 min.", "Together these used 13 vCPU-hours."]}}